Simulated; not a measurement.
{"title": "Co-reactant's ligand exchange, on α-cristobalite SiO₂(101) with 4.9 single silanols per nm²: first Fe(iPr-amd)₂ binds at O–H and loses iPr-amd as HiPr-amd; and in this step H₂O replaces the grafted group's iPr-amd with OH, releasing HiPr-amd, helped by one H₂O from the gas, which passes the proton on", "sort": "co-reactant's ligand exchange", "process": "Steps of this sort occur in a co-reactant's half-cycle of atomic layer deposition. These molecules and this surface are one of many combinations that were calculated for comparison, and need not be a working process.", "equation": "O–Fe(iPr-amd)* + H₂O + H₂O → O–Fe(OH)* + HiPr-amd + H₂O", "notation": "A star marks what is bound to the surface. The atoms before a grafted atom count the surface's hydrogens that its ligands have taken, and it may be bonded to more. iPr-amd is N,N'-diisopropylacetamidinato. Energies from the gas include the helping molecule's own adsorption.", "surface": "α-cristobalite SiO₂(101) with 4.9 single silanols per nm², carrying the product of O–H* + Fe(iPr-amd)₂ → O–Fe(iPr-amd)* + HiPr-amd. Its Fe atom is bonded to one O and one OH of the face's own", "molecules": ["Fe(iPr-amd)₂, bis(N,N'-diisopropylacetamidinato)iron", "H₂O, water", "HiPr-amd, N,N'-diisopropylacetamidine"], "series": [{"series": "on α-cristobalite SiO₂(101) with 4.9 single silanols per nm²: first M(iPr-amd)₂ binds at O–H and loses iPr-amd as HiPr-amd; and in this step H₂O replaces the grafted group's iPr-amd with OH, releasing HiPr-amd, helped by one H₂O from the gas, which passes the proton on", "what_changes": "the central atom M", "here": "Fe"}, {"series": "on α-cristobalite SiO₂(101) with 4.9 single silanols per nm²: first FeL₂ binds at O–H and loses L as HL; and in this step H₂O replaces the grafted group's L with OH, releasing HL, helped by one H₂O from the gas, which passes the proton on", "what_changes": "the ligand L", "here": "iPr-amd"}, {"series": "on α-cristobalite SiO₂(101) with 4.9 single silanols per nm²: first Fe(iPr-amd)₂ binds at O–H and loses iPr-amd as HiPr-amd; and in this step H₂O replaces the grafted group's iPr-amd with OH, releasing HiPr-amd, with or without a helper, whose own adsorption counts in energies from the gas", "what_changes": "the helping molecule", "here": "one H₂O from the gas, which passes the proton on"}], "method": {"slab": "The slab was cut from the bulk crystal, with two sheets of tetrahedra. Its lowest layers are held at the bulk's places, and their cut bonds are capped with H. Its top was annealed with the learned potential PET-MAD-S 1.6, and r²SCAN+rVV10 then chose among several forms. The cell has r²SCAN+rVV10's own lattice constants. For this record DFT relaxed all but the 40 held atoms of the slab's 139 (FeSi₃₂C₈H₃₂N₂O₆₄), in a periodic cell of 12.86 by 12.86 Å at 99° (1.63 nm²) that is 27.5 Å high.", "dft": "Plane-wave PAW DFT in our DFT code, with a cutoff of 540 eV (around which the plane waves fade out), the Γ point alone, Gaussian smearing of 0.01 eV and a dipole correction. Each gas is one molecule in a box, at the same cutoff. Structures were converged on r²SCAN+rVV10's own forces, to 0.03 eV/Å unless a doubt says otherwise, by our optimiser, in which a learned potential only chooses the next point. Each energy is then a single point with a search for lower electronic states, magnetic ones included. The values in HSE06-D3(BJ), rev-vdW-DF2, RPBE and ωB97M-V are such single points on r²SCAN+rVV10's structures, and not those methods' own minima or saddles. RPBE has no dispersion term, so can put a state that dispersion binds, as it does a large adsorbed molecule, far too high.", "search": "Paths were searched with the potential PET-MAD (PET-MAD-S 1.6, learned from r²SCAN without spin), with D3(BJ) added. From 2 choices of reacting atoms it relaxed 261 poses with the bonds half made, tried to climb from 33 of them to saddles, and drove the bonds from 20 other starts, and found 33 paths, repeats included. A second learned potential made 161 further searches for saddles and relaxed 200 poses of the adsorbed gas. The path that is given began as the second potential's proposal. 6 of the lowest paths were then tried in DFT. The record gives one that runs downhill from the gas if there is one, and otherwise the lowest, preferring those without side reactions. Each saddle has a negative curvature in DFT, and was followed down on both sides. A lower path, or another reaction altogether, may exist. Any barrier between the gas and the path's start wasn't searched for in DFT.", "zero_point_terms": "They are harmonic, from the vibrations of 17 atoms at and around the reacting bonds, with all the others held. Each is for r²SCAN+rVV10's own states, and needn't suit a method whose value is between others. None is given for a value whose free molecule isn't wholly among those atoms."}, "known_errors": ["This sort of step missed our check against measurements. Against 4 measured apparent activation energies, of silanes with silica's OH and of water with Al–CH₃, with zero-point terms added, r²SCAN+rVV10 was off by 0.27 eV on average (31% of their mean size), and too low in 2. On the same structures the error was 0.26 eV (30%) in HSE06-D3(BJ), 0.28 eV (33%) in rev-vdW-DF2, 0.48 eV (56%) in RPBE. Of 5 differences over 0.3 eV between those cases, r²SCAN+rVV10 had the right sign in 3, and was off by 0.45 eV (55%) on average. One reference was measured in supercritical CO₂, and one is our slope through two measured rates. No barrier of a metal precursor, or on a nitride, was checked. As a rough test of energies, one molecule's ligand exchanges in r²SCAN+rVV10 released this share of a whole cycle's measured heat, which includes the film's condensation: 72% for Al₂O₃.", "In 97 random steps of this kind, searched with one potential, a second search with twice the tries found a path more than 0.1 eV lower, or one with no barrier, in 16, where barriers averaged 0.9 eV. Three slower ones hadn't ended, and neither search can find a mechanism that wasn't among its routes.", "On our structures, mostly of non-metals, VASP's single points repeated 133 of r²SCAN+rVV10's barriers to 0.008 eV on average (1% of their mean size), and 159 reaction energies to 0.012 eV (1%). A finer k-mesh moved such values by under 0.01 eV on average (under 1%), and by 0.17 eV at most.", "Energies are electronic ones, extrapolated to no smearing, with no zero-point, thermal or entropy terms and no spin–orbit coupling. They hold for this slab and coverage, and the slab's size wasn't varied for this case."], "reacting_bonds": {"site_and_mechanism": "at the grafted Fe, with H₂O passing the proton on", "bonds_to_form": ["H141–O143", "H144–N119", "Fe112–O140"], "bonds_to_break": ["O143–H144", "O140–H141"], "bonds_free_to_break_or_stay": ["Fe112–N116", "Fe112–N119"]}, "outcome": "One saddle was found on the path. The path's largest rise is from the path's end to the products apart.", "values": [{"quantity": "barrier", "definition": "The energy of the saddle less that of the adsorbed complex. The path itself starts 0.09 eV above the latter, and no barrier between those two was calculated.", "eV": {"r²SCAN+rVV10": 0.28, "HSE06-D3(BJ)": 0.34, "rev-vdW-DF2": 0.22, "RPBE": 0.24, "ωB97M-V": 0.42}, "agreement": "The slab's 4 methods with dispersion span 0.20 eV, or 71% of r²SCAN+rVV10's value.", "zero_point_term_to_add_eV": {"r²SCAN+rVV10": -0.18}}, {"quantity": "saddle's energy from the gas", "definition": "The energy of the saddle less that of the reactants apart. It's negative where the saddle lies below the gas's level.", "eV": {"r²SCAN+rVV10": -1.15, "HSE06-D3(BJ)": -1.01, "rev-vdW-DF2": -1.02, "RPBE": -0.36, "ωB97M-V": -0.92}, "agreement": "The slab's 4 methods with dispersion agree on the sign, and span 0.23 eV, or 20% of r²SCAN+rVV10's value. RPBE, without dispersion, has the same sign as r²SCAN+rVV10.", "zero_point_term_to_add_eV": {"r²SCAN+rVV10": 0.03}}, {"quantity": "reverse barrier", "definition": "The energy of the saddle less that of the path's end.", "eV": {"r²SCAN+rVV10": 0.33, "HSE06-D3(BJ)": 0.34, "rev-vdW-DF2": 0.32, "RPBE": 0.38, "ωB97M-V": 0.46}, "agreement": "The slab's 4 methods with dispersion span 0.14 eV, or 42% of r²SCAN+rVV10's value.", "zero_point_term_to_add_eV": {"r²SCAN+rVV10": -0.16}}, {"quantity": "largest rise", "definition": "Each method's own largest rise from one state to a later one, between the reactants and the products, among the states that it calculated. In r²SCAN+rVV10 it's from the path's end to the products apart.", "eV": {"r²SCAN+rVV10": 2.14, "HSE06-D3(BJ)": 2.16, "rev-vdW-DF2": 1.91, "RPBE": 0.48, "ωB97M-V": 2.19}, "agreement": "The slab's 4 methods with dispersion span 0.28 eV, or 13% of r²SCAN+rVV10's value."}, {"quantity": "adsorption energy", "definition": "The energy of the adsorbed complex less that of the reactants apart. It's negative where the gas binds, before it reacts. Only places near the reacting sites were searched.", "eV": {"r²SCAN+rVV10": -1.43, "HSE06-D3(BJ)": -1.34, "rev-vdW-DF2": -1.24, "RPBE": -0.6, "ωB97M-V": -1.35}, "agreement": "The slab's 4 methods with dispersion agree on the sign, and span 0.19 eV, or 13% of r²SCAN+rVV10's value. RPBE, without dispersion, has the same sign as r²SCAN+rVV10.", "zero_point_term_to_add_eV": {"r²SCAN+rVV10": 0.21}}, {"quantity": "reaction energy", "definition": "The energy of the products apart less that of the reactants apart. It's negative where the step releases energy. The surface after was relaxed from this path's end, and may not be in its lowest form.", "eV": {"r²SCAN+rVV10": 0.67, "HSE06-D3(BJ)": 0.81, "rev-vdW-DF2": 0.57, "RPBE": -0.26, "ωB97M-V": 0.81}, "agreement": "The slab's 4 methods with dispersion agree on the sign, and span 0.24 eV, or 36% of r²SCAN+rVV10's value. RPBE, without dispersion, has the opposite sign to r²SCAN+rVV10."}, {"quantity": "reaction energy to the lowest product found"}, {"quantity": "reaction energy before anything leaves", "definition": "The energy of the path's end less that of the reactants apart.", "eV": {"r²SCAN+rVV10": -1.48, "HSE06-D3(BJ)": -1.34, "rev-vdW-DF2": -1.34, "RPBE": -0.74, "ωB97M-V": -1.38}, "agreement": "The slab's 4 methods with dispersion agree on the sign, and span 0.14 eV, or 9% of r²SCAN+rVV10's value. RPBE, without dispersion, has the same sign as r²SCAN+rVV10.", "zero_point_term_to_add_eV": {"r²SCAN+rVV10": 0.2}}, {"quantity": "desorption energy of what leaves", "definition": "The energy of the products apart less that of the path's end. It includes the surface's relaxation afterwards, and no barrier to it was searched for.", "eV": {"r²SCAN+rVV10": 2.14, "HSE06-D3(BJ)": 2.16, "rev-vdW-DF2": 1.91, "RPBE": 0.48, "ωB97M-V": 2.19}, "agreement": "The slab's 4 methods with dispersion agree on the sign, and span 0.28 eV, or 13% of r²SCAN+rVV10's value. RPBE, without dispersion, has the same sign as r²SCAN+rVV10."}], "rate_constants": {"about": "log₁₀ of rates in s⁻¹ over one saddle at one site, by harmonic transition-state theory. Each takes its method's energies, and r²SCAN+rVV10's quantum vibrations of the atoms that the zero-point terms cover, with those under 50 cm⁻¹ raised to that. The spread is that of the methods with dispersion. It isn't the whole error, since tunnelling, other paths, anharmonic motion and the other atoms' entropy are left out. None is given where a barrier is too low for the theory, or from a molecule that the method binds by under 3kT. They haven't been checked against measurements, and aren't rates of growth or etching.", "tables": [{"of": "From the adsorbed complex over the saddle. The molecule can desorb instead, so this doesn't rank gases by how readily they react. The products lie above this saddle, so the whole step can be far slower.", "rates": [{"celsius": 100, "log10_per_second": {"r²SCAN+rVV10": 10.7, "HSE06-D3(BJ)": 10.0, "rev-vdW-DF2": 11.6, "RPBE": 11.2, "ωB97M-V": 8.8}, "spread_in_decades": 2.8}, {"celsius": 200, "log10_per_second": {"r²SCAN+rVV10": 10.9, "HSE06-D3(BJ)": 10.3, "rev-vdW-DF2": 11.6, "RPBE": 11.3, "ωB97M-V": 9.4}, "spread_in_decades": 2.2}, {"celsius": 300, "log10_per_second": {"r²SCAN+rVV10": 11.1, "HSE06-D3(BJ)": 10.6, "rev-vdW-DF2": 11.6, "RPBE": 11.4, "ωB97M-V": 9.8}, "spread_in_decades": 1.8}, {"celsius": 400, "log10_per_second": {"r²SCAN+rVV10": 11.2, "HSE06-D3(BJ)": 10.8, "rev-vdW-DF2": 11.7, "RPBE": 11.5, "ωB97M-V": 10.1}, "spread_in_decades": 1.6}]}, {"of": "Backwards from the path's end over the saddle. The molecule can desorb instead, so this doesn't rank gases by how readily they react.", "rates": [{"celsius": 100, "log10_per_second": {"r²SCAN+rVV10": 9.9, "HSE06-D3(BJ)": 9.8, "rev-vdW-DF2": 10.1, "RPBE": 9.2, "ωB97M-V": 8.1}, "spread_in_decades": 2.0}, {"celsius": 200, "log10_per_second": {"r²SCAN+rVV10": 10.4, "HSE06-D3(BJ)": 10.3, "rev-vdW-DF2": 10.5, "RPBE": 9.8, "ωB97M-V": 8.9}, "spread_in_decades": 1.6}, {"celsius": 300, "log10_per_second": {"r²SCAN+rVV10": 10.6, "HSE06-D3(BJ)": 10.6, "rev-vdW-DF2": 10.7, "RPBE": 10.2, "ωB97M-V": 9.5}, "spread_in_decades": 1.2}, {"celsius": 400, "log10_per_second": {"r²SCAN+rVV10": 10.8, "HSE06-D3(BJ)": 10.8, "rev-vdW-DF2": 10.9, "RPBE": 10.4, "ωB97M-V": 9.9}, "spread_in_decades": 1.0}]}]}, "states": {"about": "All of these are r²SCAN+rVV10's, unless a key names another method. An atom's number is its place in the cell, and a bonded neighbour is any atom within about 1.3 times the sum of the covalent radii, which at a saddle can be a mere contact. Energies count from the surface before the step, with any arriving gas far away. An imaginary wavenumber is from DFT's curvature along a direction that the optimiser's model gave, so its size is a lower limit. Stiff vibrations are the harmonic ones above 1300 cm⁻¹, of the atoms around the reacting bonds alone. Atoms' moments are Hirshfeld's. A slab's gap and edges are those of the whole thin slab at its k-points, surface states and underside included, so they aren't the material's own. Where a molecule has no bound empty level, its LUMO is a state of its box. The dipole is the whole cell's, and is positive where its positive end is on top.", "in_order": [{"state": "the surface before the step", "is": "a minimum", "lengths_Å": {"Fe112–N116": 2.13, "Fe112–N119": 2.01}, "stiff_vibrations_per_cm": [1306, 1323, 1364, 1468, 1479, 2958, 3026, 3721], "bonded_neighbours_Å": {"Fe112": "O98 1.85, O104 2.26, N119 2.01, N116 2.13", "N116": "C117 1.34, C114 1.47, Fe112 2.13", "N119": "C117 1.33, C120 1.45, Fe112 2.01"}, "bader_charges_e": {"Fe112": 1.35, "N116": -1.3, "N119": -1.32}, "moments_muB": {"cell": 4.0, "Fe112": 3.58, "O98": 0.13}, "gap_eV": {"r²SCAN+rVV10": 1.52, "HSE06-D3(BJ)": 3.97}, "band_edges_from_the_vacuum_eV": {"r²SCAN+rVV10": {"highest_filled": -3.65, "lowest_empty": -2.14}, "HSE06-D3(BJ)": {"highest_filled": -5.05, "lowest_empty": -1.09}}, "dipole_e_Å": 0.49}, {"state": "the first arriving gas", "is": "a molecule of H₂O", "lengths_Å": {"O140–H141": 0.96}, "stiff_vibrations_per_cm": [1642, 3811, 3913], "bonded_neighbours_Å": {"O140": "H141 0.96, H142 0.96", "H141": "O140 0.96"}, "bader_charges_e": {"O140": -1.13, "H141": 0.57}, "homo_lumo_gap_eV": {"r²SCAN+rVV10": 7.22, "HSE06-D3(BJ)": 7.97}}, {"state": "the second arriving gas", "is": "a molecule of H₂O", "lengths_Å": {"O143–H144": 0.96}, "stiff_vibrations_per_cm": [1642, 3811, 3913], "bonded_neighbours_Å": {"O143": "H144 0.96, H145 0.96", "H144": "O143 0.96"}, "bader_charges_e": {"O143": -1.13, "H144": 0.57}, "homo_lumo_gap_eV": {"r²SCAN+rVV10": 7.22, "HSE06-D3(BJ)": 7.97}}, {"state": "the adsorbed complex", "is": "a minimum off the path, the lowest that was found with the gas whole, which may lie at another site", "energy_eV": -1.43, "lengths_Å": {"H141–O143": 4.26, "O143–H144": 0.96, "O140–H141": 0.97, "O140–Fe112": 2.25, "O143–H108": 1.65}, "bonded_neighbours_Å": {"H108": "O104 1.00", "Fe112": "O98 1.90, O104 2.22, O140 2.25, N119 2.04, N116 2.18", "O140": "H141 0.97, H142 0.97, Fe112 2.25", "H141": "O140 0.97", "O143": "H144 0.96, H145 0.97", "H144": "O143 0.96"}, "bader_charges_e": {"H108": 0.67, "Fe112": 1.41, "O140": -1.2, "H141": 0.59, "O143": -1.19, "H144": 0.59, "sum over the atoms from the gas": 0.04}, "moments_muB": {"cell": 4.0, "Fe112": 3.59, "O98": 0.12}, "gap_eV": {"r²SCAN+rVV10": 1.61, "HSE06-D3(BJ)": 3.52}, "dipole_e_Å": 0.51}, {"state": "the path's start", "is": "a minimum", "energy_eV": -1.34, "lengths_Å": {"H141–O143": 1.65, "H144–N119": 1.72, "Fe112–O140": 2.07, "O143–H144": 1.01, "O140–H141": 1.0, "Fe112–N116": 2.04, "Fe112–N119": 2.19}}, {"state": "the saddle", "is": "a saddle", "energy_eV": -1.15, "lengths_Å": {"H141–O143": 1.28, "H144–N119": 1.24, "Fe112–O140": 1.99, "O143–H144": 1.26, "O140–H141": 1.15, "Fe112–N116": 2.05, "Fe112–N119": 2.33}, "angles_deg": {"H144–O143–H141": 94, "O140–H141–O143": 165, "O143–H144–N119": 173, "Fe112–N119–H144": 87, "H141–O140–Fe112": 102, "N116–Fe112–O140": 108, "N119–Fe112–O140": 98}, "imaginary_wavenumber_per_cm": 1003, "bonded_neighbours_Å": {"Fe112": "O98 1.90, O140 1.99, N116 2.05, N119 2.33", "N116": "C117 1.31, C114 1.46, Fe112 2.05", "N119": "H144 1.24, C117 1.36, C120 1.47, Fe112 2.33", "O140": "H142 0.97, H141 1.15, Fe112 1.99", "H141": "O140 1.15", "O143": "H145 0.96, H144 1.26", "H144": "N119 1.24, O143 1.26"}, "bader_charges_e": {"Fe112": 1.4, "N116": -1.3, "N119": -1.25, "O140": -1.29, "H141": 0.64, "O143": -1.2, "H144": 0.56}, "moments_muB": {"cell": 4.0, "Fe112": 3.59}, "gap_eV": {"r²SCAN+rVV10": 1.57, "HSE06-D3(BJ)": 3.92}, "dipole_e_Å": 0.48}, {"state": "the path's end", "is": "a minimum", "energy_eV": -1.48, "lengths_Å": {"H141–O143": 1.0, "H144–N119": 1.03, "Fe112–O140": 1.9, "O143–H144": 1.83, "O140–H141": 1.62, "Fe112–N116": 2.06, "Fe112–N119": 2.91}, "bonded_neighbours_Å": {"Fe112": "O140 1.90, O98 1.92, N116 2.06", "N116": "C117 1.31, C114 1.47, Fe112 2.06", "N119": "H144 1.03, C117 1.35, C120 1.47", "O140": "H142 0.97, Fe112 1.90", "H141": "O143 1.00", "O143": "H145 0.96, H141 1.00", "H144": "N119 1.03"}, "bader_charges_e": {"Fe112": 1.38, "N116": -1.28, "N119": -1.28, "O140": -1.27, "H141": 0.64, "O143": -1.22, "H144": 0.49}, "moments_muB": {"cell": 4.0, "Fe112": 3.58, "O140": 0.12}, "gap_eV": {"r²SCAN+rVV10": 1.64, "HSE06-D3(BJ)": 3.95}, "dipole_e_Å": 0.48}, {"state": "the surface after the step", "is": "a minimum", "lengths_Å": {"Fe112–O140": 1.79}, "stiff_vibrations_per_cm": [3775, 3787], "bonded_neighbours_Å": {"Fe112": "O140 1.79, O98 1.86, O104 2.15", "O140": "H142 0.96, Fe112 1.79"}, "bader_charges_e": {"Fe112": 1.32, "O140": -1.2}, "moments_muB": {"cell": 4.0, "Fe112": 3.58, "O140": 0.19, "O98": 0.11}, "gap_eV": {"r²SCAN+rVV10": 2.12, "HSE06-D3(BJ)": 4.23}, "band_edges_from_the_vacuum_eV": {"r²SCAN+rVV10": {"highest_filled": -5.1, "lowest_empty": -2.98}, "HSE06-D3(BJ)": {"highest_filled": -6.41, "lowest_empty": -2.19}}, "dipole_e_Å": -0.27}, {"state": "the first leaving gas", "is": "a molecule of C₈H₁₈N₂", "lengths_Å": {"H144–N119": 1.01}, "stiff_vibrations_per_cm": [1349, 1365, 1512, 1670, 2944, 3057, 3606], "bonded_neighbours_Å": {"N116": "C117 1.28, C114 1.45", "N119": "H144 1.01, C117 1.37, C120 1.46", "H144": "N119 1.01"}, "bader_charges_e": {"N116": -1.26, "N119": -1.21, "H144": 0.38}, "homo_lumo_gap_eV": {"r²SCAN+rVV10": 4.92, "HSE06-D3(BJ)": 5.2}}, {"state": "the second leaving gas", "is": "a molecule of H₂O", "lengths_Å": {"H141–O143": 0.96}, "stiff_vibrations_per_cm": [1642, 3810, 3912], "bonded_neighbours_Å": {"H141": "O143 0.96", "O143": "H145 0.96, H141 0.96"}, "bader_charges_e": {"H141": 0.57, "O143": -1.13}, "homo_lumo_gap_eV": {"r²SCAN+rVV10": 7.22, "HSE06-D3(BJ)": 7.97}}]}, "structures": {"about": "Positions in Å of the reacting groups and the atoms that hold them, with the vacuum along +z. The slab is periodic in its plane, so two bonded atoms may be printed a cell apart. The minima and saddles are r²SCAN+rVV10's.", "the path's start": "O98 1.45 11.55 13.70; Fe112 2.51 11.13 15.23; C113 3.88 14.35 16.24; C114 3.09 13.64 17.33; C115 4.00 13.20 18.47; N116 2.41 12.48 16.76; C117 1.24 12.04 17.21; C118 0.41 12.80 18.21; N119 0.89 10.86 16.68; C120 -0.51 10.45 16.58; C121 -1.33 11.45 15.76; C122 -0.56 9.08 15.93; H123 4.37 15.24 16.65; H124 4.65 13.69 15.84; H125 3.23 14.66 15.42; H126 2.35 14.34 17.73; H127 3.44 12.70 19.27; H128 4.75 12.50 18.10; H129 4.52 14.05 18.91; H130 0.10 13.76 17.80; H131 -0.47 12.24 18.49; H132 1.00 13.00 19.11; H133 -0.96 10.36 17.59; H134 -2.35 11.09 15.62; H135 -0.86 11.58 14.79; H136 -1.38 12.43 16.25; H137 -0.14 9.13 14.92; H138 0.01 8.34 16.49; H139 -1.59 8.73 15.85; O140 3.77 9.57 15.74; H141 3.37 9.09 16.51; H142 4.13 8.94 15.09; O143 2.34 8.84 17.78; H144 1.75 9.59 17.47; H145 2.69 9.12 18.63", "the saddle": "O98 1.45 11.56 13.71; Fe112 2.55 11.12 15.20; C113 3.83 14.27 16.26; C114 2.97 13.60 17.32; C115 3.81 13.19 18.53; N116 2.31 12.43 16.76; C117 1.14 12.02 17.17; C118 0.25 12.81 18.09; N119 0.80 10.78 16.71; C120 -0.60 10.38 16.54; C121 -1.37 11.38 15.69; C122 -0.61 9.00 15.89; H123 4.29 15.17 16.65; H124 4.61 13.59 15.93; H125 3.23 14.54 15.39; H126 2.21 14.33 17.65; H127 3.20 12.73 19.31; H128 4.56 12.46 18.21; H129 4.32 14.05 18.96; H130 -0.03 13.77 17.63; H131 -0.65 12.27 18.34; H132 0.79 13.05 19.01; H133 -1.09 10.29 17.53; H134 -2.38 11.01 15.48; H135 -0.85 11.51 14.73; H136 -1.46 12.35 16.16; H137 -0.17 9.06 14.89; H138 -0.05 8.28 16.47; H139 -1.64 8.64 15.78; O140 3.75 9.65 15.82; H141 3.15 9.21 16.69; H142 4.03 8.96 15.20; O143 2.28 8.96 17.59; H144 1.50 9.88 17.21; H145 2.63 9.17 18.46", "the path's end": "O98 1.44 11.52 13.78; Fe112 2.67 11.17 15.22; C113 3.84 14.12 16.05; C114 2.73 13.78 17.03; C115 3.28 13.62 18.44; N116 2.05 12.53 16.63; C117 0.80 12.35 16.98; C118 -0.08 13.46 17.49; N119 0.30 11.11 16.90; C120 -1.11 10.74 16.75; C121 -1.76 11.49 15.59; C122 -1.17 9.24 16.50; H123 4.29 15.08 16.33; H124 4.62 13.36 16.07; H125 3.47 14.21 15.03; H126 2.01 14.61 17.01; H127 2.49 13.40 19.16; H128 4.00 12.80 18.46; H129 3.79 14.53 18.76; H130 -0.20 14.24 16.74; H131 -1.06 13.09 17.77; H132 0.37 13.92 18.37; H133 -1.66 10.96 17.68; H134 -2.75 11.10 15.39; H135 -1.14 11.35 14.70; H136 -1.85 12.56 15.77; H137 -0.67 9.00 15.56; H138 -0.67 8.68 17.30; H139 -2.20 8.91 16.43; O140 3.80 9.80 15.90; H141 2.84 9.23 17.07; H142 4.00 9.06 15.31; O143 2.08 9.04 17.69; H144 0.96 10.33 17.05; H145 2.42 9.23 18.57"}, "run_times": ["search for the lowest product with the learned potential PET-MAD and D3(BJ), 2 runs (145 to 167 atoms): 770 to 1,051 s each on 16 vCPUs (AMD EPYC).", "first guesses at the step's saddles with the learned potential PET-MAD and D3(BJ), 2 runs (145 to 167 atoms): 490 to 616 s each on 16 vCPUs (AMD EPYC, Intel Xeon).", "relaxations with a learned potential, and not DFT, 3 runs (114 to 145 atoms): 47 to 57 s each on one shared H100.", "checks of the proposed structures with the learned potential PET-MAD and D3(BJ), 3 runs (145 to 167 atoms): 475 to 1,073 s each on 8 vCPUs (AMD EPYC).", "r²SCAN+rVV10 relaxation in our DFT code, with the learned potential PET-MAD choosing the steps, 22 runs (112 to 145 atoms): 32 to 2,042 s each on 16 vCPUs (AMD EPYC, Intel Xeon).", "r²SCAN+rVV10 single point in our DFT code, with a search for lower electronic states, 25 runs (112 to 145 atoms): 43 to 589 s each on 16 vCPUs (AMD EPYC, AMD EPYC 9755, Intel Xeon, Intel Xeon 6975P-C, Intel Xeon Platinum 8488C).", "r²SCAN+rVV10 relaxation of a molecule in our DFT code, with the learned potential PET-MAD choosing the steps (55 atoms): 1,123 s on 16 vCPUs (Intel Xeon).", "r²SCAN+rVV10 single point of a molecule in our DFT code, with a search for lower electronic states (55 atoms): 119 s on 16 vCPUs (AMD EPYC).", "search for the step's paths with the learned potential PET-MAD and D3(BJ) (145 atoms): 8,407 s on 16 vCPUs (Intel Xeon).", "searches for saddles and their ends with a learned potential, and not DFT, 3 runs (145 atoms): 40 to 649 s each on one shared H100.", "turning groups about their bonds, with no energies: 4 s on 4 vCPUs (Intel Xeon).", "r²SCAN+rVV10 relaxation of a molecule in our DFT code, with the learned potential PET-MAD choosing the steps, 4 runs (3 to 28 atoms): 12 to 76 s each on 8 vCPUs (AMD EPYC, Intel Xeon).", "r²SCAN+rVV10 single point of a molecule in our DFT code, with a search for lower electronic states, 4 runs (3 to 28 atoms): 15 to 73 s each on 8 vCPUs (AMD EPYC, Intel Xeon).", "r²SCAN+rVV10 search for saddles and their ends in our DFT code, with the learned potential PET-MAD choosing the steps (145 atoms): 7,937 s on 16 vCPUs (Intel Xeon).", "rev-vdW-DF2 single point in our DFT code, with a search for lower electronic states, 2 runs (114 to 139 atoms): 96 to 173 s each on 16 vCPUs (AMD EPYC, Intel Xeon 6975P-C).", "RPBE single point in our DFT code, with a search for lower electronic states, 2 runs (114 to 139 atoms): 144 to 154 s each on 16 vCPUs (AMD EPYC 9755, Intel Xeon).", "HSE06-D3(BJ) single point in our DFT code, with a search for lower electronic states, 2 runs (114 to 139 atoms): 22 to 27 s each on one H100.", "ωB97M-V single point in our DFT code, with a search for lower electronic states, 2 runs (114 to 139 atoms): 58 to 85 s each on one H100.", "rev-vdW-DF2 single point of a molecule in our DFT code, with a search for lower electronic states, 3 runs (3 to 28 atoms): 11 to 43 s each on 8 vCPUs (AMD EPYC, AMD EPYC 9755, Intel Xeon).", "RPBE single point of a molecule in our DFT code, with a search for lower electronic states, 3 runs (3 to 28 atoms): 6 to 21 s each on 8 vCPUs (AMD EPYC, AMD EPYC 9755, Intel Xeon).", "HSE06-D3(BJ) single point of a molecule in our DFT code, with a search for lower electronic states, 2 runs (3 atoms): 12 to 16 s each on 8 vCPUs (AMD EPYC, Intel Xeon).", "ωB97M-V single point of a molecule in our DFT code, with a search for lower electronic states, 2 runs (3 atoms): 34 to 81 s each on 8 vCPUs (AMD EPYC, Intel Xeon).", "HSE06-D3(BJ) single point of a molecule in our DFT code, with a search for lower electronic states (28 atoms): 15 s on one H100.", "ωB97M-V single point of a molecule in our DFT code, with a search for lower electronic states (28 atoms): 21 s on one H100.", "rev-vdW-DF2 single points on 4 structures in our DFT code, with a search for lower electronic states (145 atoms): 778 s on 16 vCPUs (Intel Xeon).", "RPBE single points on 4 structures in our DFT code, with a search for lower electronic states (145 atoms): 484 s on 16 vCPUs (Intel Xeon).", "HSE06-D3(BJ) single points on 4 structures in our DFT code, with a search for lower electronic states (145 atoms): 109 s on one H100.", "ωB97M-V single points on 4 structures in our DFT code, with a search for lower electronic states (145 atoms): 269 s on one H100.", "r²SCAN+rVV10 force constants by finite differences in our DFT code, 5 runs (114 to 145 atoms): 756 to 3,702 s each on 16 vCPUs (AMD EPYC, Intel Xeon, Intel Xeon 6975P-C).", "r²SCAN+rVV10 force constants by finite differences in our DFT code, 3 runs (3 to 28 atoms): 35 to 624 s each on 8 vCPUs (AMD EPYC, AMD EPYC 9755, Intel Xeon)."]}